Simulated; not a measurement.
{"formula": "Ti5Sn", "space_group": "P-62m", "property": "Bader charges", "method": {"name": "r²SCAN, with Bader's analysis of the density", "program": "our DFT code", "known_error": "In our tests on over 100 crystals, our DFT code's and VASP's mean charges of an element differed by 0.01 e in the median, and by about 0.3 e at most, in perchlorates, where our DFT code's match a calculation with all the electrons."}, "notes": ["A Bader charge is not an oxidation state: in a salt it's usually smaller, and in an alloy it also counts how the atoms share the space.", "Our own script averages the atoms' charges, and gives any maximum of the density on a bond between two like atoms of a non-metal or metalloid to those atoms.", "Electrons between the atoms, as in an electride, count as an atom's unless the density has a maximum there.", "The values leave out spin–orbit coupling."], "caution": "The crystal's structure or ground state is in some doubt; see the notes after the results.", "structure": {"cell": {"a": 5.09, "c": 4.776}, "sites": [["Ti", "2c", "1/3", "2/3", 0], ["Ti", "3g", 0.3245, 0, 0.5], ["Sn", "1a", 0, 0, 0]], "relaxed_in": "r²SCAN", "starting_structure": "a calculated one from the Open Quantum Materials Database"}, "values": {"mean_charges_e": {"Ti": 0.34, "Sn": -1.69}, "mean_basin_volumes_Å3": {"Ti": 15.9, "Sn": 27.4}}, "ground_state": {"method": "r²SCAN", "program": "our DFT code", "energy_above_hull_meV_per_atom": 75, "magnetic_order": "ferrimagnetic", "kind_of_order_is_decided_in_this_method": false}, "notes_on_the_results": {"notes": ["The remaining notes are on the crystal's structure and ground state.", "Another structure of this formula, one from Alexandria in space group Cmmm, lies 55 meV per atom below the crystal.", "The magnetic order is undecided, since the lowest states are too close to rank with confidence. DFT often gives a metal weak moments that the real one lacks, so this one's may not be real."]}, "run_times": {"this_property": ["Our DFT code, r²SCAN single point with Bader charges (6 atoms, 1,100 k-points, spin-polarised): 3.8 min on 4 vCPUs (Intel Xeon)."]}}